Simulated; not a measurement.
{"formula": "Lu3TlC", "space_group": "Pm-3m", "property": "plasma frequency and Fermi velocity", "method": {"name": "r²SCAN", "program": "The DFT code and BoltzTraP2 26.3.1", "known_error": "In our tests on 28 metals, its plasma frequencies missed the measured ones by 13% in the median and were mostly too high, most of all in the magnets Fe and FeSn, at 1.7 and 2.6 times the measured."}, "notes": ["BoltzTraP2 interpolated the bands from 489 irreducible k-points. The sums over the Fermi surface are at 300 K, without spin–orbit coupling. The plasma frequency is Drude's, unscreened. All electrons are taken to have one mean free path λ, which isn't calculated. Correlations that make electrons heavier are left out."], "caution": "Some of these results are doubtful; see the notes after them.", "structure": {"cell": {"a": 4.75}, "sites": [["Lu", "3c", 0, 0.5, 0.5], ["Tl", "1a", 0, 0, 0], ["C", "1b", 0.5, 0.5, 0.5]], "relaxed_in": "r²SCAN", "starting_structure": "a calculated one from the Materials Project"}, "values": {"plasma_frequency_eV": 0.97, "rms_fermi_velocity_1e5_m_per_s": 3.8, "resistivity_times_mean_free_path_1e-16_ohm_m2": 207}, "ground_state": {"method": "r²SCAN", "program": "dft", "energy_above_hull_meV_per_atom": 0, "magnetic_order": "none"}, "notes_on_the_results": {"notes": ["On their own k-mesh, these sums have 0.054 states per eV and atom at the Fermi level.", "In this method it has few carriers, whose number rests on a slight overlap of the bands, so these figures are only rough."]}, "run_times": {"this_property": ["r²SCAN single point with band energies, 6 runs (5 atoms, 500 k-points): from 11 s (bands at 40 k-points) to 19 s (bands at 320 k-points) on 4 vCPUs (AMD EPYC), summing to 89 s.", "r²SCAN single point with band energies (5 atoms, 500 k-points, bands at 489 k-points): 8 s on 16 vCPUs (AMD EPYC).", "BoltzTraP2, band interpolation and Boltzmann transport, 4 runs (5 atoms, 5 bands): from 2 s (40 irreducible k-points) to 6 s (489 irreducible k-points) on 4 vCPUs (AMD EPYC), summing to 14 s.", "Together these used 9.0 vCPU-minutes."]}}